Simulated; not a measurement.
{"formula": "CrSi4O10", "space_group": "P-1", "property": "effective masses", "method": {"name": "r²SCAN+U without spin–orbit coupling or phonons, as the bare bands' conductivity masses, averaged over each edge's carriers at 300 K", "program": "The DFT code and BoltzTraP2 26.3.1"}, "notes": ["A carrier's mass is the harmonic mean over directions.", "The distance to the next band is the least at one k-point, among the states within 0.1 eV of the edge.", "A density-of-states mass is that of one band with both spins which would hold as many carriers.", "The moments are held in their order, which a real crystal may have lost at 300 K. Another order, even of nearly the same energy, can halve or double a heavy mass.", "Values are capped at 50 mₑ. A heavier mass is only rough, and the interpolation's noise can make it far too light.", "These masses can depend strongly on the U, and with the same U two codes differed by a quarter in one of our tests. Real carriers in such a crystal may hop as small polarons, which are left out.", "Coordinates of k are in the reciprocal axes of the conventional cell.", "The remaining notes are on the crystal's structure and ground state.", "In our tests on oxides, the gap in r²SCAN with a U missed measured ones by 0.5 eV on average, and was about as often too wide as too narrow.", "r²SCAN+U can choose the wrong magnetic order, or give one to a crystal that really has none."], "caution": "Some of these results are doubtful; see the notes after them.", "structure": {"cell": {"a": 7.128, "b": 8.086, "c": 9.506, "alpha": 109, "beta": 102.5, "gamma": 108.19}, "sites": [["Cr", "2i", 0.2195, 0.1769, 0.0865], ["Si", "2i", 0.0985, 0.8991, 0.2625], ["Si", "2i", 0.2709, 0.6011, 0.2513], ["Si", "2i", 0.3318, 0.1194, 0.7721], ["Si", "2i", 0.4737, 0.7994, 0.611], ["O", "2i", 0.0684, 0.9657, 0.1141], ["O", "2i", 0.1039, 0.1105, 0.6863], ["O", "2i", 0.106, 0.6918, 0.2054], ["O", "2i", 0.1519, 0.3742, 0.1317], ["O", "2i", 0.3189, 0.055, 0.4036], ["O", "2i", 0.3236, 0.6352, 0.4352], ["O", "2i", 0.3456, 0.9207, 0.6803], ["O", "2i", 0.3591, 0.1517, 0.9559], ["O", "2i", 0.4451, 0.287, 0.2709], ["O", "2i", 0.4843, 0.6996, 0.2217]], "relaxed_in": "r²SCAN+U (U = 1 eV on Cr)", "starting_structure": "a calculated one from the Alexandria database"}, "values": {"electron_mass_mₑ": "over 50", "electron_masses_by_direction_mₑ": {"at 16° from [110]": "over 50", "at 3° from [1−1−1]": "over 50", "at 17° from [101]": "over 50"}, "electron_density_of_states_mass_mₑ": 18, "effective_density_of_conduction_states_at_300_K_per_cm3": 1.9e+21, "conduction_bottom_at": "zone-boundary point k = (0, 0.5, 0)", "distance_to_the_next_conduction_band_of_its_spin_eV": 0.02, "distance_to_the_conduction_bottom_of_the_other_spin_eV": 1.18, "hole_mass_mₑ": 39, "hole_masses_by_direction_mₑ": {"at 14° from [111]": 20, "at 5° from [1−11]": 50, "at 20° from [10−1]": "over 50"}, "hole_density_of_states_mass_mₑ": 9.9, "effective_density_of_valence_states_at_300_K_per_cm3": 7.8e+20, "valence_top_at": "zone-boundary point k = (0, 0, 0.5)", "distance_to_the_next_valence_band_of_its_spin_eV": 0.03, "distance_to_the_valence_top_of_the_other_spin_eV": 1.0}, "ground_state": {"method": "r²SCAN+U", "program": "dft", "energy_above_hull_meV_per_atom": 95, "magnetic_order": "ferromagnetic", "kind_of_order_is_decided_in_this_method": false}, "notes_on_the_results": {"notes": ["Electrons, whose edge lies at the zone-boundary point k = (0, 0.5, 0): 110 mₑ at 16° from [110], 480 at 3° from [1−1−1] and 550 at 17° from [101], with a harmonic mean of 240. Their density-of-states mass, that of one band with both spins which would hold as many carriers as all their valleys do, is 17.7 mₑ. At the edge's own wavevector, the next band of its spin lies 0.03 eV higher. Among the states within 0.1 eV of the edge, that vertical distance falls to about 0.02 eV. The other spin's edge lies about 1.18 eV higher.", "Holes, whose edge lies at the zone-boundary point k = (0, 0, 0.5): 20.4 mₑ at 14° from [111], 49.6 at 5° from [1−11] and 130 at 20° from [10−1], with a harmonic mean of 39.0. Their density-of-states mass, that of one band with both spins which would hold as many carriers as all their valleys do, is 9.91 mₑ. At the edge's own wavevector, the next band of its spin lies 0.15 eV lower. Among the states within 0.1 eV of the edge, that vertical distance falls to about 0.03 eV. The other spin's edge lies about 1.00 eV lower.", "The gap of these bands, 2.05 eV, is well under HSE06's, 3.72, but HSE06 can overstate the gaps of such compounds, so either may be the nearer.", "The remaining notes are on the crystal's structure and ground state.", "The magnetic order is undecided, since the lowest states are too close to rank with confidence."], "on_the_method": {"known_error": "We have no test on magnets or on bands as narrow as its electrons' and holes', whose masses depend strongly on the functional and the U, and whose real carriers often hop as small polarons."}}, "run_times": {"this_property": ["r²SCAN+U single point with band energies, 5 runs (30 atoms, 100 k-points, spin-polarised): from 37 s (bands at 1 k-point) to 99 s (bands at 320 k-points) on 16 vCPUs (AMD EPYC), summing to 5.4 min.", "BoltzTraP2, band interpolation and Boltzmann transport (30 atoms, 8 bands, 69 irreducible k-points): 5 s on 4 vCPUs (AMD EPYC).", "Together these used 87 vCPU-minutes."]}}